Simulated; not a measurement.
{"material": "amorphous Nb₂O₅ on monolayer WSe₂", "family": "amorphous insulators on monolayer channels", "design": {"channel": "WSe2", "host": "Nb", "guest": null, "share": 0.5, "nitrogen": 0}, "what": "one periodic stack of amorphous Nb₂O₅ and monolayer WSe₂, with two interfaces", "formula": "Nb34W12H8O89Se24", "method": "A stack is periodic, with one perfect trigonal prismatic sheet of 12 formula units between the two faces of a film of the insulator. The film was melted and quenched alone by the learned potential PET-MAD, with every mass set to 25 u, and four hydrogens on each face, which extra anions balance (two H₂O in an oxide). Restraints kept it within 21 Å, the anions apart, and each hydrogen on an anion near its face. That potential, with D3's dispersion, laid the sheet on the film and set the stack's height. Then r²SCAN+rVV10 relaxed its atoms for up to about eight steps at Γ, and r²SCAN at one other k-point lined up the sheet and the film's middle by the potentials at their atoms. The insulator's edges are medians over 6 cells of the glass alone, which PET-MAD quenched and r²SCAN relaxed. They are from PBE0 with 1/ε∞ of exact exchange, in one snapshot of PET-MAD's zero-point and 300 K vibrations. The sheet is cut from the 2H crystal, as r²SCAN+rVV10 relaxes that. Its edges are the free sheet's in HSE06, each moved as spin–orbit coupling moves r²SCAN's. The code is our DFT code, but for the crystal, the spin–orbit shifts and the glass's ε∞, which are VASP's.", "check_against_measurements": {"summary": "This method failed its check, against 20 barriers for holes by photoemission on MoS₂ and WS₂ of one or more layers. A change of insulator was 1.31 eV off (root mean square), where 0.5 was allowed and predicting no change gives 1.28. The values were 1.0 eV off, and the worst, one each of TiO₂ and ZnO, 2.5 eV. Three changes of channel on silica were 0.95 eV off, against 0.57. Six conduction edges by internal photoemission were from 0.4 eV too low to 1.4 eV too high. These figures are from before hydrogen was tethered to the anions in the melt. The channel's gap, which the barrier for electrons subtracts, is unchecked, as are the density, the permittivity and the bonds.", "properties": {}}, "caveats": ["The barriers rest on the dipoles of the film's faces, which the potential and the assumed amount of hydrogen set, and the standard errors leave that out. The potential feels no long-range field, and nothing keeps a film unpolarised. So a stack's barriers are for the film's middle, between faces whose own can differ by 2 eV. An insulator that is grown on a sheet may meet it quite differently, and its screening of the sheet's gap isn't included.", "A stack has a gap if r²SCAN gives it over 0.3 eV at its one k-point. The others are averaged in, and the mean is unsound if they are the majority.", "By our own rule, a cell is partly crystallised if its cations' strongest Bragg peak is over half a perfect crystal's. Glassy ones have 0.15 to 0.4 of it, and some lie between.", "The hybrid's gaps of these glasses can miss those of real films by about 2 eV either way. Silica's is 9.9 eV against a measured 8.9 (Afanas'ev and Stesmans, 2000).", "The quick quench leaves defects in some films, such as molecules of water, or silicon with under four anions."], "this_stack": {"electron_barrier_ev": -0.73, "hole_barrier_ev": 4.235, "r2scan_gap_at_one_k_point_ev": 0.601}, "mean_of_all_stacks": {"electron_barrier_ev": -0.594, "hole_barrier_ev": 4.099, "percent_with_a_gap": 100.0}, "partly_crystallised": false, "strongest_bragg_peak_of_the_cations": 0.188, "closest_pair_across_without_hydrogen": {"atoms": "Se–O", "angstrom": 3.05}, "hydrogens_on_no_anion": 0, "oxygens_with_two_or_more_hydrogens": 3, "quench_ps": 14.1, "structure_from_learned_potential": {"lattice_angstrom": [[11.424, 0.0, 0.0], [-5.712, 9.894, 0.0], [0.0, 0.0, 26.622]], "sites_fractional": [["W", 0.1547, 0.6429, 0.0719], ["Se", 0.8215, 0.3103, 0.0098], ["Se", 0.8228, 0.3107, 0.1352], ["W", 0.3219, 0.977, 0.0721], ["Se", 0.9881, 0.6432, 0.0097], ["Se", 0.989, 0.6435, 0.1348], ["W", 0.1548, 0.1432, 0.0721], ["Se", 0.8217, 0.8099, 0.0094], ["Se", 0.821, 0.8099, 0.1348], ["W", 0.3211, 0.4767, 0.0719], ["Se", 0.9887, 0.1435, 0.0094], ["Se", 0.9885, 0.1439, 0.1344], ["W", 0.4883, 0.8103, 0.0723], ["Se", 0.1552, 0.4766, 0.0092], ["Se", 0.1545, 0.4765, 0.1342], ["W", 0.4893, 0.3102, 0.0724], ["Se", 0.1537, 0.9752, 0.0104], ["Se", 0.1553, 0.977, 0.1347], ["W", 0.6555, 0.6435, 0.072], ["Se", 0.3226, 0.31, 0.0098], ["Se", 0.3217, 0.3105, 0.1344], ["W", 0.8221, 0.9768, 0.0721], ["Se", 0.4881, 0.6436, 0.0099], ["Se", 0.4884, 0.6433, 0.1342], ["W", 0.6564, 0.144, 0.0728], ["Se", 0.322, 0.8105, 0.0095], ["Se", 0.3213, 0.8103, 0.1342], ["W", 0.8222, 0.4767, 0.0726], ["Se", 0.4904, 0.1438, 0.0105], ["Se", 0.4885, 0.1433, 0.1349], ["W", 0.9874, 0.8095, 0.0725], ["Se", 0.6557, 0.4762, 0.0103], ["Se", 0.6552, 0.4772, 0.1349], ["W", 0.9883, 0.3103, 0.0719], ["Se", 0.6553, 0.9771, 0.0101], ["Se", 0.6552, 0.9763, 0.1349], ["O", 0.9093, 0.7705, 0.7757], ["Nb", 0.3492, 0.7576, 0.5041], ["Nb", 0.0392, 0.4415, 0.6452], ["O", 0.8088, 0.9906, 0.4952], ["O", 0.2129, 0.6048, 0.472], ["Nb", 0.6623, 0.2475, 0.5048], ["O", 0.2918, 0.5272, 0.7336], ["O", 0.0675, 0.0882, 0.5194], ["O", 0.5616, 0.3672, 0.3612], ["O", 0.3038, 0.4415, 0.4311], ["Nb", 0.362, 0.1726, 0.8639], ["O", 0.0144, 0.3658, 0.7103], ["O", 0.6299, 0.8245, 0.3148], ["O", 0.4685, 0.1212, 0.5301], ["O", 0.5268, 0.3415, 0.8698], ["O", 0.5716, 0.8497, 0.4039], ["O", 0.5101, 0.7299, 0.7457], ["O", 0.4603, 0.0849, 0.8301], ["O", 0.462, 0.5903, 0.6517], ["O", 0.3225, 0.3475, 0.5678], ["O", 0.7436, 0.0607, 0.6786], ["O", 0.5805, 0.6161, 0.5493], ["O", 0.8554, 0.3087, 0.6266], ["O", 0.0103, 0.6592, 0.3941], ["Nb", 0.0327, 0.8468, 0.5159], ["O", 0.845, 0.3517, 0.4696], ["Nb", 0.4485, 0.4175, 0.3935], ["O", 0.722, 0.1528, 0.541], ["O", 0.3801, 0.896, 0.4547], ["Nb", 0.6095, 0.2429, 0.3274], ["O", 0.8266, 0.7557, 0.5264], ["Nb", 0.0854, 0.742, 0.6361], ["Nb", 0.9467, 0.0434, 0.448], ["O", 0.0394, 0.2227, 0.4288], ["O", 0.3729, 0.1442, 0.629], ["O", 0.7721, 0.2616, 0.8114], ["Nb", 0.2647, 0.1577, 0.6838], ["O", 0.9635, 0.011, 0.8271], ["O", 0.2702, 0.8771, 0.6422], ["O", 0.222, 0.99, 0.5042], ["O", 0.3328, 0.7377, 0.3496], ["O", 0.2897, 0.8139, 0.7602], ["O", 0.6376, 0.0501, 0.89], ["O", 0.7081, 0.9788, 0.7967], ["O", 0.352, 0.2015, 0.4236], ["O", 0.1562, 0.1824, 0.7403], ["Nb", 0.2735, 0.1268, 0.3566], ["O", 0.524, 0.4534, 0.4622], ["O", 0.1544, 0.3986, 0.6169], ["Nb", 0.4114, 0.5298, 0.5859], ["O", 0.6867, 0.7226, 0.4508], ["O", 0.7711, 0.8746, 0.7268], ["Nb", 0.5216, 0.8814, 0.3418], ["O", 0.8473, 0.7626, 0.3586], ["Nb", 0.6848, 0.5617, 0.4942], ["O", 0.5393, 0.5925, 0.3687], ["O", 0.658, 0.5735, 0.7162], ["Nb", 0.8184, 0.8624, 0.7934], ["O", 0.4711, 0.484, 0.7934], ["O", 0.7038, 0.9115, 0.5897], ["O", 0.5998, 0.5791, 0.9108], ["O", 0.1494, 0.1485, 0.6315], ["O", 0.4696, 0.8466, 0.679], ["O", 0.2484, 0.2579, 0.8548], ["O", 0.7488, 0.5313, 0.8101], ["Nb", 0.1453, 0.4152, 0.4531], ["O", 0.2337, 0.9623, 0.3999], ["O", 0.0897, 0.0125, 0.3383], ["Nb", 0.8202, 0.6, 0.7389], ["Nb", 0.6891, 0.7743, 0.3847], ["O", 0.0247, 0.5783, 0.6025], ["O", 0.5995, 0.0701, 0.3407], ["O", 0.5328, 0.8057, 0.5048], ["Nb", 0.3648, 0.0525, 0.4597], ["Nb", 0.336, 0.0112, 0.7627], ["Nb", 0.0324, 0.8393, 0.3704], ["O", 0.0237, 0.2769, 0.8063], ["O", 0.0031, 0.9061, 0.4428], ["O", 0.5401, 0.0191, 0.7556], ["Nb", 0.6278, 0.922, 0.7238], ["O", 0.7872, 0.3606, 0.3627], ["Nb", 0.1442, 0.6443, 0.3453], ["Nb", 0.6353, 0.0896, 0.8207], ["O", 0.1663, 0.627, 0.6776], ["O", 0.4426, 0.8944, 0.2646], ["O", 0.3794, 0.3532, 0.6948], ["Nb", 0.8859, 0.4659, 0.4146], ["O", 0.0499, 0.8423, 0.5887], ["O", 0.565, 0.0577, 0.6162], ["O", 0.2567, 0.5733, 0.8815], ["O", 0.6833, 0.4153, 0.5309], ["O", 0.0366, 0.7054, 0.4976], ["O", 0.788, 0.5484, 0.4429], ["O", 0.5684, 0.1769, 0.4448], ["O", 0.3189, 0.6424, 0.2342], ["Nb", 0.3296, 0.7108, 0.7177], ["O", 0.3141, 0.8472, 0.5528], ["O", 0.3006, 0.304, 0.348], ["Nb", 0.6026, 0.5203, 0.8423], ["O", 0.3377, 0.6221, 0.5591], ["Nb", 0.1106, 0.1783, 0.806], ["O", 0.3185, 0.0954, 0.9217], ["O", 0.1968, 0.9814, 0.7133], ["Nb", 0.947, 0.3852, 0.7738], ["O", 0.8353, 0.9704, 0.3938], ["O", 0.0559, 0.5376, 0.8017], ["Nb", 0.4533, 0.5226, 0.7228], ["Nb", 0.7701, 0.1227, 0.6108], ["Nb", 0.1202, 0.2193, 0.5683], ["O", 0.1186, 0.7905, 0.3193], ["O", 0.0594, 0.4723, 0.3968], ["O", 0.4023, 0.1252, 0.3163], ["O", 0.4263, 0.1706, 0.7302], ["O", 0.6537, 0.2872, 0.2662], ["O", 0.8393, 0.4476, 0.734], ["O", 0.9539, 0.6971, 0.6856], ["O", 0.9377, 0.1476, 0.5913], ["Nb", 0.6949, 0.8293, 0.5318], ["O", 0.0993, 0.5429, 0.2922], ["O", 0.1134, 0.3479, 0.5178], ["Nb", 0.3997, 0.0158, 0.5967], ["O", 0.2324, 0.049, 0.8106], ["O", 0.6898, 0.7294, 0.8327], ["H", 0.3899, 0.9391, 0.2635], ["H", 0.3888, 0.8016, 0.25], ["H", 0.2319, 0.5932, 0.2523], ["H", 0.3709, 0.6021, 0.2452], ["H", 0.5667, 0.9813, 0.9102], ["H", 0.6344, 0.6749, 0.9131], ["H", 0.195, 0.5746, 0.8569], ["H", 0.2615, 0.4939, 0.8732]]}, "structure_after_r2scan": {"lattice_angstrom": [[11.424, 0.0, 0.0], [-5.712, 9.894, 0.0], [0.0, 0.0, 26.622]], "sites_fractional": [["W", 0.1444, 0.6161, 0.0768], ["Se", 0.8111, 0.2828, 0.0142], ["Se", 0.8118, 0.2831, 0.14], ["W", 0.3112, 0.9502, 0.0765], ["Se", 0.9774, 0.6157, 0.0142], ["Se", 0.978, 0.6162, 0.1397], ["W", 0.1445, 0.116, 0.0767], ["Se", 0.8113, 0.7826, 0.014], ["Se", 0.811, 0.7825, 0.1394], ["W", 0.3108, 0.4493, 0.0769], ["Se", 0.978, 0.1163, 0.0139], ["Se", 0.9779, 0.116, 0.1394], ["W", 0.4774, 0.7829, 0.077], ["Se", 0.1445, 0.4494, 0.014], ["Se", 0.144, 0.4493, 0.1395], ["W", 0.4784, 0.2831, 0.077], ["Se", 0.1437, 0.9489, 0.014], ["Se", 0.1446, 0.9496, 0.1395], ["W", 0.6447, 0.6156, 0.0765], ["Se", 0.3117, 0.2834, 0.0142], ["Se", 0.311, 0.2826, 0.1396], ["W", 0.8113, 0.9494, 0.0767], ["Se", 0.4772, 0.6162, 0.0143], ["Se", 0.4787, 0.616, 0.1392], ["W", 0.6452, 0.1166, 0.0774], ["Se", 0.3111, 0.7831, 0.0139], ["Se", 0.3106, 0.784, 0.139], ["W", 0.811, 0.4492, 0.0771], ["Se", 0.4798, 0.1169, 0.0145], ["Se", 0.4777, 0.1161, 0.1398], ["W", 0.9778, 0.7826, 0.0769], ["Se", 0.6447, 0.4487, 0.014], ["Se", 0.6446, 0.4497, 0.1398], ["W", 0.9778, 0.2828, 0.0768], ["Se", 0.6439, 0.9494, 0.0144], ["Se", 0.6449, 0.9492, 0.1397], ["O", 0.9131, 0.778, 0.7729], ["Nb", 0.3475, 0.7657, 0.503], ["Nb", 0.0459, 0.4496, 0.642], ["O", 0.8087, 0.9977, 0.4943], ["O", 0.2132, 0.6135, 0.4703], ["Nb", 0.6605, 0.2557, 0.504], ["O", 0.2968, 0.5374, 0.7339], ["O", 0.0675, 0.0948, 0.5179], ["O", 0.5572, 0.373, 0.3606], ["O", 0.2986, 0.446, 0.4296], ["Nb", 0.3651, 0.1768, 0.8634], ["O", 0.0198, 0.3774, 0.7068], ["O", 0.6299, 0.8289, 0.3158], ["O", 0.4708, 0.1275, 0.5287], ["O", 0.5318, 0.3471, 0.8666], ["O", 0.5708, 0.8584, 0.4039], ["O", 0.519, 0.7385, 0.742], ["O", 0.4655, 0.09, 0.8287], ["O", 0.4546, 0.597, 0.6508], ["O", 0.3254, 0.3539, 0.5641], ["O", 0.7489, 0.0745, 0.6773], ["O", 0.5765, 0.6242, 0.5495], ["O", 0.8595, 0.3196, 0.6238], ["O", 0.0123, 0.6703, 0.3957], ["Nb", 0.0338, 0.8573, 0.5157], ["O", 0.844, 0.3606, 0.4689], ["Nb", 0.4441, 0.4224, 0.3925], ["O", 0.7248, 0.1632, 0.5394], ["O", 0.3794, 0.9048, 0.4532], ["Nb", 0.6082, 0.2496, 0.327], ["O", 0.8268, 0.7646, 0.5259], ["Nb", 0.0904, 0.749, 0.6345], ["Nb", 0.9469, 0.0516, 0.4471], ["O", 0.0369, 0.2299, 0.4272], ["O", 0.3773, 0.1509, 0.6276], ["O", 0.7772, 0.2671, 0.8093], ["Nb", 0.2693, 0.1657, 0.6833], ["O", 0.9696, 0.0189, 0.8254], ["O", 0.2766, 0.8836, 0.642], ["O", 0.224, 0.0006, 0.5036], ["O", 0.3332, 0.7471, 0.3505], ["O", 0.2965, 0.8198, 0.7561], ["O", 0.6506, 0.0619, 0.8892], ["O", 0.7119, 0.9838, 0.7954], ["O", 0.3457, 0.2093, 0.4219], ["O", 0.1617, 0.1891, 0.7386], ["Nb", 0.2693, 0.134, 0.3547], ["O", 0.5208, 0.4601, 0.4615], ["O", 0.1678, 0.4113, 0.6142], ["Nb", 0.403, 0.5345, 0.5859], ["O", 0.6805, 0.7276, 0.4518], ["O", 0.7799, 0.8886, 0.7245], ["Nb", 0.5203, 0.8881, 0.3407], ["O", 0.8422, 0.7662, 0.3593], ["Nb", 0.6789, 0.5691, 0.4946], ["O", 0.5361, 0.5995, 0.3697], ["O", 0.6629, 0.5848, 0.7139], ["Nb", 0.8235, 0.8704, 0.7915], ["O", 0.4769, 0.4922, 0.7924], ["O", 0.7094, 0.9237, 0.589], ["O", 0.6173, 0.5878, 0.9102], ["O", 0.1558, 0.157, 0.6296], ["O", 0.4795, 0.8573, 0.6763], ["O", 0.252, 0.2637, 0.853], ["O", 0.7539, 0.5391, 0.8079], ["Nb", 0.1412, 0.4219, 0.4521], ["O", 0.2338, 0.9712, 0.3984], ["O", 0.0848, 0.0176, 0.3382], ["Nb", 0.8225, 0.6051, 0.7375], ["Nb", 0.6851, 0.7817, 0.3848], ["O", 0.0278, 0.5855, 0.6001], ["O", 0.5972, 0.0764, 0.3408], ["O", 0.5323, 0.8175, 0.5051], ["Nb", 0.3642, 0.0609, 0.4576], ["Nb", 0.3468, 0.0202, 0.7614], ["Nb", 0.0277, 0.8442, 0.3701], ["O", 0.0322, 0.2888, 0.8023], ["O", 0.0021, 0.9127, 0.4422], ["O", 0.5455, 0.0256, 0.7549], ["Nb", 0.6348, 0.9317, 0.7221], ["O", 0.7849, 0.3725, 0.3625], ["Nb", 0.1435, 0.6522, 0.3454], ["Nb", 0.6412, 0.0955, 0.8211], ["O", 0.1731, 0.6334, 0.6734], ["O", 0.4494, 0.8951, 0.2637], ["O", 0.3853, 0.3625, 0.6937], ["Nb", 0.8839, 0.4764, 0.4147], ["O", 0.0545, 0.8517, 0.5882], ["O", 0.5686, 0.0657, 0.6139], ["O", 0.2853, 0.5846, 0.8669], ["O", 0.6796, 0.4213, 0.5302], ["O", 0.0409, 0.7176, 0.4975], ["O", 0.7878, 0.5587, 0.4444], ["O", 0.5655, 0.1888, 0.4431], ["O", 0.3306, 0.6422, 0.2381], ["Nb", 0.3364, 0.7182, 0.7136], ["O", 0.3078, 0.8531, 0.5514], ["O", 0.2981, 0.3117, 0.3459], ["Nb", 0.6094, 0.5272, 0.8425], ["O", 0.3369, 0.6321, 0.5573], ["Nb", 0.1155, 0.1867, 0.8046], ["O", 0.3194, 0.0991, 0.9205], ["O", 0.2046, 0.9907, 0.7113], ["Nb", 0.9493, 0.3922, 0.7713], ["O", 0.8342, 0.9771, 0.3935], ["O", 0.0532, 0.5465, 0.7984], ["Nb", 0.4588, 0.5308, 0.7236], ["Nb", 0.7736, 0.1333, 0.6093], ["Nb", 0.125, 0.2269, 0.5671], ["O", 0.1118, 0.7946, 0.319], ["O", 0.0567, 0.4803, 0.3963], ["O", 0.3999, 0.1332, 0.3155], ["O", 0.4334, 0.1796, 0.7288], ["O", 0.6531, 0.2931, 0.2662], ["O", 0.8389, 0.4514, 0.7309], ["O", 0.9612, 0.7013, 0.6843], ["O", 0.9438, 0.1599, 0.5912], ["Nb", 0.6943, 0.8373, 0.5314], ["O", 0.0984, 0.5503, 0.2931], ["O", 0.1119, 0.3546, 0.5167], ["Nb", 0.4015, 0.0226, 0.5956], ["O", 0.2403, 0.0563, 0.8082], ["O", 0.6942, 0.7357, 0.8293], ["H", 0.4039, 0.9443, 0.2552], ["H", 0.401, 0.8023, 0.2482], ["H", 0.2417, 0.589, 0.2538], ["H", 0.3781, 0.5931, 0.2422], ["H", 0.606, 0.0028, 0.9174], ["H", 0.6501, 0.6827, 0.9156], ["H", 0.2103, 0.5774, 0.8475], ["H", 0.2657, 0.4925, 0.8702]]}, "definitions": "The barrier for holes is the channel's valence edge less the insulator's, and that for electrons is the insulator's conduction edge less the channel's. By our own rule, the glass's valence edge passes over one filled level for every 20 anions, which in oxides usually puts it 0.2 to 0.7 eV under the highest, and with nitrogen can put it further. Its conduction edge passes over up to as many empty levels that are spread over fewer than ten atoms.", "run_times": ["r²SCAN and HSE06 on the channel in our DFT code, 2 runs (3 to 12 atoms): 24 to 45 s each on 16 vCPUs (AMD EPYC, Intel Xeon).", "melt, quench and vibrations of the glass with PET-MAD, 6 runs (98 atoms): 1,696 to 1,790 s each on 4 vCPUs (Intel Xeon).", "r²SCAN relaxation of the glass in our DFT code, 6 runs (98 atoms): 217 to 749 s each on 16 vCPUs (AMD EPYC, Intel Xeon).", "levels of the glass in our DFT code, once with HSE06 and twice with dielectric-dependent PBE0, 6 runs (98 atoms): 242 to 459 s each on 16 vCPUs (AMD EPYC).", "melt and quench of the film with PET-MAD, 16 runs (131 atoms): 1,383 to 2,954 s each on 4 vCPUs (AMD EPYC, Intel Xeon).", "relaxation of the sheet on the film with PET-MAD and D3, 16 runs (167 atoms): 386 to 960 s each on 4 vCPUs (AMD EPYC, Intel Xeon).", "r²SCAN+rVV10 relaxation of the stack in our DFT code, 16 runs (167 atoms): 91 to 175 s each on 16 vCPUs (AMD EPYC, Intel Xeon)."]}